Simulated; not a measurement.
{"formula": "Ca6Sn2ON", "space_group": "Fm-3m", "property": "electron–phonon coupling and superconductivity", "method": {"name": "Harmonic phonons and their coupling to the electrons by linear response in r²SCAN, without spin–orbit coupling, and then the isotropic Eliashberg equations, with an assumed μ* of 0.13, the conventional value (arXiv:cond-mat/9604124), which we take at the phonons' root mean square energy", "program": "dft", "known_error": "In our tests on 39 superconductors it gave 0.3 to 5.5 times the measured transition temperature, and typically 1.3 times, on 20 its λ was typically 1.5 times the value inferred from experiment, and a few metals that hardly superconduct, or don't, got transitions of up to 12 K."}, "notes": ["The mesh of phonons stands for a supercell 14 Å wide. The electrons' smearing of 0.4 eV, with which the phonons were calculated, can hide a weak charge-density wave. For the sums over the Fermi surface, the phonons and their coupling were interpolated onto a much denser mesh.", "A transition temperature of zero means that none was found down to 0.1 K."], "caution": "Some of these results are doubtful; see the notes after them.", "structure": {"cell": {"a": 9.696}, "sites": [["Ca", "24e", 0.2522, 0, 0], ["Sn", "8c", 0.25, 0.25, 0.25], ["O", "4a", 0, 0, 0], ["N", "4b", 0.5, 0.5, 0.5]], "relaxed_in": "r²SCAN", "starting_structure": "a calculated one from the Materials Project"}, "values": {"electron_phonon_coupling_lambda": 0.22, "lambda_by_the_element_that_moves": {"Ca": 0.13, "Sn": 0.07, "O": 0.01, "N": 0.02}, "three_lowest_branches_share_of_lambda_percent": 24, "most_strongly_coupled_share_of_the_zone_that_gives_half_of_lambda_percent": 45, "superconducting_temperature_K": 0.0, "superconducting_temperature_at_other_mu_star_K": {"0.10": 0, "0.16": 0}, "superconducting_temperature_anisotropic_K": 0.0, "sommerfeld_coefficient_with_phonon_enhancement_mJ_per_K2_per_mol_of_formula_units": 13, "states_of_both_spins_at_fermi_level_per_eV_per_atom": 0.47, "plasma_energy_eV": 2.9, "root_mean_square_fermi_speed_1e6_m_per_s": 0.4, "coupling_weighted_logarithmic_mean_phonon_energy_meV": 17, "coupling_weighted_root_mean_square_phonon_energy_meV": 23, "lambda_times_mean_square_phonon_energy_meV2": 120, "phonon_energy_below_which_half_of_lambda_lies_meV": 17, "highest_phonon_energy_meV": 50}, "ground_state": {"method": "r²SCAN", "program": "dft", "energy_above_hull_meV_per_atom": 0, "magnetic_order": "none"}, "notes_on_the_results": {"notes": ["With an eighth of the points on the mesh for the Fermi surface, λ comes out 3% lower. The full mesh's density of states is within 3% of the converged one. The phonons' own mesh wasn't refined."]}, "run_times": {"this_property": ["r²SCAN single point, 2 runs (10 atoms): 6 s (4×4×4 k-mesh) and 9 s (432 k-points) on 4 vCPUs (Intel Xeon).", "r²SCAN relaxation (10 atoms, 6×6×6 k-mesh, 2 steps): 9 s on 4 vCPUs (Intel Xeon).", "r²SCAN DFPT electron–phonon coupling with its ground state, Boltzmann resistivity and Eliashberg equations (10 atoms, 4×4×4 k-mesh, 2×2×2 q-mesh, 12×12×12 fine k- and q-mesh): 11 min on 16 vCPUs (Intel Xeon).", "Together these used 3.1 vCPU-hours."]}}